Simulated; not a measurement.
{"formula": "CaVF6", "space_group": "C2/m", "property": "electric field gradients and quadrupole couplings", "method": {"name": "r²SCAN+U (U = 1 eV on V)", "program": "dft", "known_error": "In our tests on 74 crystals, none a known magnet or with a U, 83 quadrupole couplings lay typically 10% from the measured ones, but small ones can be far off, and in four salts with nearly degenerate d orbitals Fe's Mössbauer splittings were mostly 1.6 to 3 times too large."}, "notes": ["The gradients are for atoms at rest. Vzz is the tensor's principal value of largest size. A coupling is the size of eQVzz/h, for the isotope's tabulated quadrupole moment Q (Stone, IAEA, INDC(NDS)-0833, 2021). A site's number counts its element's sites in the structure's order.", "The gradients are those of the magnetic state, whose order, uneven filling of the orbitals or slight distortion can give a site a gradient or an asymmetry that the structure's symmetry forbids. Where it makes a site's atoms differ, the largest is given. An NQR line leaves out the hyperfine field of that order, which would split it.", "The remaining notes are on the crystal's structure and ground state.", "In our tests on five chlorides and bromides, the gap in r²SCAN with a U was up to 1.5 eV too narrow. We have tested no fluoride, whose gap may be several eV too narrow.", "r²SCAN+U can choose the wrong magnetic order, or give one to a crystal that really has none.", "A U can give moments to a compound with one d electron that really has none, as it does the metal SrVO₃, and VO₂, whose ions really pair."], "caution": "The crystal's structure or ground state is in some doubt; see the notes after the results.", "structure": {"cell": {"a": 9.692, "b": 5.831, "c": 5.559, "beta": 125.15}, "sites": [["Ca", "2a", 0, 0, 0], ["V", "2d", 0, 0.5, 0.5], ["F", "4i", 0.2748, 0, 0.3705], ["F", "8j", 0.0464, 0.274, 0.767]], "relaxed_in": "r²SCAN+U (U = 1 eV on V)", "starting_structure": "a calculated one from the Open Quantum Materials Database"}, "values": {"sites": {"Ca": {"Vzz_1e21_V_per_m2": -0.79, "asymmetry": 0.14, "isotope": "43Ca", "quadrupole_coupling_size_MHz": 0.776, "highest_NQR_line_MHz": 0.166}, "V": {"Vzz_1e21_V_per_m2": 11.4, "asymmetry": 0.1, "Vzz_axis": "along b", "isotope": "51V", "quadrupole_coupling_size_MHz": 14.4, "highest_NQR_line_MHz": 3.08}, "F1": {"Vzz_1e21_V_per_m2": 8.46, "asymmetry": 0.44}, "F2": {"Vzz_1e21_V_per_m2": 8.15, "asymmetry": 0.25}}}, "ground_state": {"method": "r²SCAN+U", "program": "dft", "energy_above_hull_meV_per_atom": 0, "magnetic_order": "ferromagnetic", "kind_of_order_is_decided_in_this_method": false}, "notes_on_the_results": {"notes": ["By Löwdin's projections, V's d orbitals hold 2.89 electrons, and dxy + dx²−y² − (dxz + dyz)/2 − dz² is +0.68, with z along the axis of Vzz. These counts move charge from anions to cations, so they compare only between sites with like neighbours, and to about 0.03 electron. A positive imbalance makes Vzz more positive, but uneven p orbitals, which aren't counted, often outweigh it.", "The remaining notes are on the crystal's structure and ground state.", "The crystal's relaxation moved far from the starting structure.", "The magnetic order is undecided, since the lowest states are too close to rank with confidence.", "The gap depends on the order: in r²SCAN+U and on the same k-points, another state, with opposed spins and no net moment, has a gap that is 0.06 eV wider.", "The electrons with a U may settle in several states, and this is the lowest that a search found in this cell."]}, "run_times": {"this_property": ["r²SCAN+U single point with electric field gradients (8 atoms, 320 k-points, spin-polarised): 18 s on 16 vCPUs (Intel Xeon).", "r²SCAN+U single point (8 atoms, 320 k-points, spin-polarised): 18 s on 16 vCPUs (Intel Xeon).", "Together these used 9.6 vCPU-minutes."]}}